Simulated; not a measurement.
{"formula": "Hf2Pt9Bi", "space_group": "P4/mmm", "property": "orbital make-up of the electronic states", "method": {"name": "r²SCAN, with Löwdin's projections of the states", "program": "our DFT code", "known_error": "In our tests on 61 crystals, our DFT code and VASP agreed within 0.05 eV on a centre and 1 point on a share nine times in ten, but another choice of orbitals often changes a share by 10 to 60% of itself, and typically moves a centre by 0.1 eV, or by 0.3 for an early metal's d and 0.7 for a metal's p."}, "notes": ["Our DFT code projects the states on free atoms' orbitals, made orthogonal by Löwdin's method, and our own script averages over energy, so counts and shares are approximate.", "A shell's centre is the mean energy of the middle 80% of its filled states, over all its element's atoms, and its marks are the means around their 10% and 90% points. Its count includes its share of the bonds, so a formally empty shell has one too.", "Energies are from the Fermi level, and states are counted down to −12 eV, or −17 for Hf 5d, Bi 6s and Bi 6p. A shell may have gaps between its marks, so its centre is a mean and needn't be a level. Weight in a distant band can pull a mark far out, and the centre too.", "Densities of states are of both spins, and are converged to about 5%, except beside narrow peaks and in dips. Those at the Fermi level are averaged over about 0.1 eV, so beside a steep edge they take in its tail.", "The rest of the states lies in shells that aren't named, such as most elements' outer s, or in no orbital, as between the atoms. Most metals' empty p shells aren't projected on, so their neighbours' counts and shares take in part of that weight.", "These states are calculated without spin–orbit coupling, which would split Bi 6p, Hf 5d and Pt 5d."], "structure": {"cell": {"a": 4.042, "c": 12.223}, "sites": [["Hf", "2g", 0, 0, 0.3373], ["Pt", "1c", 0.5, 0.5, 0], ["Pt", "2e", 0, 0.5, 0.5], ["Pt", "2h", 0.5, 0.5, 0.3378], ["Pt", "4i", 0, 0.5, 0.1797], ["Bi", "1a", 0, 0, 0]], "relaxed_in": "r²SCAN", "starting_structure": "a calculated one from the Alexandria database"}, "values": {"filled_shells": {"Hf 5d": {"electrons_per_atom": 2.8, "centre_eV": -4.39, "lower_mark_eV": -6.8, "upper_mark_eV": -1.8}, "Pt 5d": {"electrons_per_atom": 9.0, "centre_eV": -3.87, "lower_mark_eV": -6.2, "upper_mark_eV": -1.6}, "Bi 6s": {"electrons_per_atom": 1.8, "centre_eV": -11.79, "lower_mark_eV": -13.5, "upper_mark_eV": -3.2}, "Bi 6p": {"electrons_per_atom": 3.0, "centre_eV": -5.42, "lower_mark_eV": -7.9, "upper_mark_eV": -1.3}}, "states_at_the_fermi_level_per_eV_per_atom": 0.29, "mean_states_per_eV_per_atom_in_ranges_from_the_fermi_level": {"−1.5 to 0 eV": 0.46, "−0.3 to 0 eV": 0.19, "0 to 0.3 eV": 0.65, "0 to 1.5 eV": 0.53}, "shares_at_the_fermi_level_percent": {"Pt 5d": 50, "Bi 6p": 21, "Hf 5d": 11, "Bi 6s": 2, "the rest": 16}, "states_at_the_fermi_level_per_eV_per_atom_of_its_element": {"Hf 5d": 0.19, "Pt 5d": 0.19, "Bi 6s": 0.087, "Bi 6p": 0.74}}, "ground_state": {"method": "r²SCAN", "program": "our DFT code", "energy_above_hull_meV_per_atom": 68, "magnetic_order": "none"}, "notes_on_the_results": {"notes": ["Within 1.5 eV of the Fermi level the density of states, per eV and atom and averaged over about 0.1 eV, is highest (0.95) at +1.20 eV. Within 1.5 eV of the Fermi level it is lowest (0.18) at −0.15 eV."]}, "run_times": {"this_property": ["Our DFT code, r²SCAN single point with density of states (12 atoms, 243 k-points, 1,536-point k-mesh for the density of states): 57 s on 16 vCPUs (Intel Xeon)."]}}